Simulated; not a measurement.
{"formula": "CaBiF6", "space_group": "C2/m", "property": "band gap", "method": {"name": "HSE06, without phonons or spin–orbit coupling, but for the values that name the coupling", "program": "dft", "known_error": "We have no test on such magnets, and in our tests on 44 magnetic insulators of 3d metals HSE06 missed the measured gap by 0.7 eV on average."}, "notes": ["Whether the gap is direct is judged in the zone of the magnetic cell, which is twice as large as the crystal's primitive cell and folds its bands.", "That is with the moments along c, and is only an estimate, since a magnet's band edges may be other states in the two methods.", "The remaining notes are on the crystal's structure and ground state.", "r²SCAN+rVV10 can choose the wrong magnetic order, or give one to a crystal that really has none."], "caution": "The crystal's structure or ground state is in some doubt; see the notes after the results.", "values": {"band_gap_eV": 1.39, "gap_type": "indirect", "least_direct_gap_eV": 1.62, "band_gap_with_spin_orbit_eV": 1.39, "sizes_of_the_largest_moments_within_atomic_spheres_μB": {"Bi": 0.15, "F": 0.12}}, "structure": {"cell": {"a": 5.581, "b": 8.198, "c": 5.567, "beta": 100.94}, "sites": [["Ca", "2a", 0, 0, 0], ["Bi", "2d", 0, 0.5, 0.5], ["F", "4i", 0.225, 0, 0.7152], ["F", "8j", 0.2173, 0.3359, 0.7519]], "relaxed_in": "r²SCAN+rVV10", "starting_structure": "a calculated one from the Alexandria database"}, "ground_state": {"method": "r²SCAN+rVV10", "program": "dft", "energy_above_hull_meV_per_atom": 146, "band_gap_eV": 0.48, "band_gap_with_spin_orbit_eV": 0.48, "magnetic_order": "antiferromagnetic"}, "notes_on_the_results": {"notes": ["Spin–orbit coupling doesn't change the gap in r²SCAN+rVV10 on this structure, and so is taken not to change HSE06's.", "The coupling changes the ground state's gap by at most a third, and on average narrows its direct gaps by under a third of the least one, so the bands are taken not to be inverted by it.", "The remaining notes are on the crystal's structure and ground state.", "Another structure of this formula, one from the Materials Project in space group R-3, lies 37 meV per atom below the crystal.", "Each spin is spread over several atoms or lies between them. The spin density's absolute value adds up to 1.06 μB per formula unit, and the moments within atomic spheres, without their signs, to 0.83. The state that counts as parallel spins has a net moment of 1.00 μB per formula unit.", "By the formula's charges, its Bi has a partly filled s shell, so in the real crystal those ions may split into two valences, and have no moments. In our tests the lowest forms of BaBiO₃, SrBiO₃ and BiO₂ had two Bi sites and no moments."]}, "run_times": {"this_property": ["HSE06 single point with band energies (16 atoms, 36 k-points, bands at 5 k-points, spin-polarised): 73 s on 16 vCPUs (Intel Xeon)."]}}